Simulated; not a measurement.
{"formula": "RbK2Pb2F7", "space_group": "C2/m", "property": "spin–orbit splittings at the band edges", "method": {"name": "r²SCAN with spin–orbit coupling", "program": "dft", "known_error": "In our tests on 11 semiconductors with no atom heavier than tellurium, r²SCAN's split-off energies were typically 5% under the measured ones (in Carrier and Wei, arXiv:cond-mat/0403409), while its gaps are usually too narrow, and its spin splittings have had only one test against measurement (Sakano et al., arXiv:1205.3005)."}, "notes": ["The bands, and so the gap, were made self-consistent with spin–orbit coupling, with no atom moved.", "The crystal has an inversion, which with time reversal keeps every level twofold, so no band's spins are split.", "Coordinates of k are in the reciprocal axes of the conventional cell.", "The remaining notes are on the crystal's structure and ground state.", "Without spin–orbit coupling, the gap in r²SCAN of a halide of Tl or Pb is typically about 10% too narrow.", "With spin–orbit coupling a gap in r²SCAN is usually too narrow, so it needn't be nearer the real one than the gap without."], "values": {"r²SCAN_gap_without_the_coupling_eV": 4.33, "r²SCAN_gap_with_the_coupling_eV": 3.99, "valence_top_at": "zone-boundary point k = (0, 1, 0)", "conduction_bottom_at": "near k = (0, 0.74, 0)", "valence_spin_splitting_meV": 0, "valence_spin_splitting_coefficient_α_eV_Å": 0, "conduction_spin_splitting_meV": 0, "conduction_spin_splitting_coefficient_α_eV_Å": 0}, "structure": {"cell": {"a": 5.799, "b": 7.34, "c": 12.19, "beta": 103.31}, "sites": [["Rb", "2a", 0, 0, 0], ["K", "4i", 0.1766, 0, 0.3805], ["Pb", "4i", 0.4101, 0, 0.7932], ["F", "2b", 0, 0.5, 0], ["F", "4i", 0.2793, 0, 0.5943], ["F", "8j", 0.0911, 0.1843, 0.7947]], "relaxed_in": "r²SCAN", "starting_structure": "a calculated one from the Alexandria database"}, "ground_state": {"method": "r²SCAN", "program": "dft", "energy_above_hull_meV_per_atom": 67, "magnetic_order": "none"}, "notes_on_the_results": {"notes": ["Without the coupling, neither edge is a threefold level that lies clear of the other bands, so no split-off energy is given."]}, "run_times": {"this_property": ["r²SCAN+SOC single point with band energies (12 atoms, 45 k-points, with a search for the band edges over many further k-points): 50 s on 16 vCPUs (Intel Xeon)."]}}